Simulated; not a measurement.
{"formula": "Y4AgZn3", "space_group": "R-3m", "property": "plasma frequency and Fermi velocity", "method": {"name": "r²SCAN", "program": "The DFT code and BoltzTraP2 26.3.1", "known_error": "In our tests on 28 metals, its plasma frequencies missed the measured ones by 13% in the median and were mostly too high, most of all in the magnets Fe and FeSn, at 1.7 and 2.6 times the measured."}, "notes": ["BoltzTraP2 interpolated the bands from 826 irreducible k-points. The sums over the Fermi surface are at 300 K, without spin–orbit coupling. The plasma frequency is Drude's, unscreened. All electrons are taken to have one mean free path λ, which isn't calculated. Correlations that make electrons heavier are left out."], "structure": {"cell": {"a": 5.064, "c": 24.792}, "sites": [["Y", "6c", 0, 0, 0.1265], ["Y", "6c", 0, 0, 0.3765], ["Ag", "3a", 0, 0, 0], ["Zn", "3b", 0, 0, 0.5], ["Zn", "6c", 0, 0, 0.2493]], "relaxed_in": "r²SCAN", "starting_structure": "a calculated one from the Alexandria database"}, "values": {"plasma_frequency_eV": 3.46, "rms_fermi_velocity_1e5_m_per_s": 3.8, "resistivity_times_mean_free_path_1e-16_ohm_m2": 16.8, "lowest_plasma_frequency_eV": 3.35, "highest_plasma_frequency_eV": 3.51, "resistivity_times_mean_free_path_along_best_axis_1e-16_ohm_m2": 16.1, "resistivity_times_mean_free_path_along_worst_axis_1e-16_ohm_m2": 18.3}, "ground_state": {"method": "r²SCAN", "program": "dft", "energy_above_hull_meV_per_atom": 4, "magnetic_order": "none"}, "notes_on_the_results": {"notes": ["The plasma frequency is 3.51 eV in the ab plane and 3.35 along c, with a root mean square of 3.46. On their own k-mesh, these sums have 0.73 states per eV and atom at the Fermi level.", "The resistivity times λ is 16.1 × 10⁻¹⁶ Ω m² in the ab plane and 18.3 along c, with a harmonic mean of 16.8."]}, "run_times": {"this_property": ["r²SCAN single point with band energies (8 atoms, 256 k-points, bands at 58 k-points): 11 s on 4 vCPUs (AMD EPYC).", "r²SCAN single point with band energies, 6 runs (8 atoms, 256 k-points): from 11 s (bands at 132 k-points) to 34 s (bands at 826 k-points) on 16 vCPUs (AMD EPYC), summing to 98 s.", "BoltzTraP2, band interpolation and Boltzmann transport, 4 runs (8 atoms, 8 bands): from 4 s (58 irreducible k-points) to 8 s (826 irreducible k-points) on 4 vCPUs (Intel Xeon), summing to 20 s.", "Together these used 28 vCPU-minutes."]}}